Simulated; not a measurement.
{"formula": "CuCrTiS4", "space_group": "Imma", "property": "relaxed structure and formation energy", "method": {"name": "r²SCAN", "program": "dft", "known_error": "On magnetic metals in our tests, it missed measured formation enthalpies by 0.08 eV per atom and volumes by 2% on average. Its competing phases and elements may have used any of our builds. Put on one zero, their energies agreed within 0.13 meV per atom in nine of ten, but about one magnetic run in fifty ended in another state."}, "notes": ["A learned potential took the relaxation's first steps, and DFT finished it. No distortion of lower symmetry was looked for, except any that an order of spins or orbitals brings, so the crystal may be unstable against one.", "The hull is built from a list of measured and predicted phases of these elements, in the same method. Most of those were relaxed by a learned potential and then loosely by DFT, which in a few left the potential's cell as it was.", "In our tests the cohesive energies of 22 transition metals missed by 0.4 eV per atom on average, and a compound carries its elements' errors in proportion.", "A label such as S1 counts that element's sites, in the structure's order.", "The formation energy is relative to fcc Cu, antiferromagnetic bcc Cr, ω-Ti (lower in r²SCAN than its usual form) and orthorhombic S₈.", "The relaxed crystal is itself among the listed phases, one from the Materials Project.", "r²SCAN can give a metal moments that are too large, or that the real one lacks, and can choose the wrong order."], "caution": "Some of these results are doubtful; see the notes after them.", "structure": {"cell": {"a": 6.971, "b": 7.095, "c": 9.914}, "sites": [["Cu", "4e", 0, 0.25, 0.6249], ["Cr", "4a", 0, 0, 0], ["Ti", "4c", 0.25, 0.25, 0.25], ["S", "8h", 0, 0.0101, 0.2441], ["S", "8i", 0.2347, 0.25, 0.0054]], "relaxed_in": "r²SCAN", "before_relaxation": {"source": "a calculated one from the Materials Project", "space_group": "Imma", "cell": {"a": 6.968, "b": 7.119, "c": 9.934}, "sites": [["Cu", "4e", 0, 0.25, 0.6255], ["Cr", "4a", 0, 0, 0], ["Ti", "4c", 0.25, 0.25, 0.25], ["S", "8h", 0, 0.0102, 0.2429], ["S", "8i", 0.233, 0.25, 0.0056]]}}, "values": {"formation_energy_eV_per_atom": -1.151, "energy_above_hull_meV_per_atom": 0, "cohesive_energy_eV_per_atom": 4.56, "band_gap_eV": 0.0, "states_at_fermi_level_per_eV_per_atom": 0.03, "unenhanced_sommerfeld_coefficient_mJ_per_K2_per_mol_of_atoms": 0.07, "density_g_per_cm3": 3.95, "volume_Å3_per_atom": 17.51, "magnetic_order": "antiferromagnetic", "kind_of_order_is_decided_in_this_method": true, "net_moment_μB_per_formula_unit": 0.0, "dimensions_of_bonding": 3, "is_polar": false, "nearest_neighbours_Å": {"Cu–S": 2.26, "Cr–S": 2.41, "Ti–S": 2.43}, "neighbours": {"Cu": "4 S at 2.26 Å [CuS₄ tetrahedron]", "Cr": "6 S (4 at 2.41 and 2 at 2.42 Å) [CrS₆ octahedron, angles 85 to 95°]", "Ti": "6 S (2 at 2.43 and 4 at 2.44 Å) [TiS₆ octahedron, angles 87 to 93°]", "S1": "1 Cu at 2.26 Å, 1 Cr at 2.42 Å and 2 Ti at 2.44 Å", "S2": "1 Cu at 2.26 Å, 2 Cr at 2.41 Å and 1 Ti at 2.43 Å"}, "shortest_distances_of_other_pairs_Å": {"Ti–Ti": 3.49, "Cr–Ti": 3.51, "Cr–Cr": 3.55}, "lowest_mixture_of_other_formulas": [{"formula": "Cu2CrTi3S8", "space_group": "R-3m", "share_of_atoms": 0.5, "formation_energy_eV_per_atom": -1.253, "structure_is_by_analogy": true}, {"formula": "Cu2Cr3TiS8", "space_group": "R-3m", "share_of_atoms": 0.5, "formation_energy_eV_per_atom": -1.019, "structure_is_by_analogy": true}], "energy_above_that_mixture_meV_per_atom": -15}, "measured": ["Measured on CuCrTiS4 (spinel, Fd-3m): density 3.93 g/cm³ (X-ray density)."], "notes_on_the_results": {"notes": ["The states at the Fermi level are averaged over about 0.1 eV. Its bands overlap so little that this average may be what gives it most of them, so they and the Sommerfeld coefficient are only rough.", "Through its 4 S, Cu shares corners with 6 Cr and 6 Ti. Through its 6 S, Cr shares edges with 2 Cr and 4 Ti, and corners with 6 Cu. Through its 6 S, Ti shares edges with 4 Cr and 2 Ti, and corners with 6 Cu.", "Another structure of this formula, one from the Materials Project in space group Ima2, is level with the crystal, and has nearly the same volume.", "Any gap is under 0.05 eV, as the valence and conduction bands touch or nearly do. They are at most 0.02 eV apart.", "Its bands, in r²SCAN, touch or overlap only slightly, and that functional can close a real gap."]}, "run_times": {"relaxation_and_ground_state": ["The learned potential PET-OMat, first guess at the structure, which DFT may not use (14 atoms): 10 s on 4 vCPUs (Intel Xeon).", "r²SCAN single point, 2 runs (14 atoms): 11 s (48 k-points, spin-polarised) and 12 s (192 k-points, light settings) on 4 vCPUs (AMD EPYC).", "r²SCAN single point, 14 runs (spin-polarised): from 10 s (14 atoms, 192 k-points, light settings) to 46 s (56 atoms, 48 k-points, light settings) on 16 vCPUs (AMD EPYC), summing to 5.6 min.", "r²SCAN relaxation (14 atoms, 192 k-points, spin-polarised, 5 steps): 18 s on 16 vCPUs (AMD EPYC).", "r²SCAN single point with band energies, 3 runs (28 atoms, 192 k-points, spin-polarised): from 37 s (bands at 4 k-points) to 87 s (bands at 114 k-points) on 16 vCPUs (AMD EPYC), summing to 2.7 min.", "Together these used 2.3 vCPU-hours."]}}